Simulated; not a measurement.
{"material": "amorphous Ge₂₅Si₁₈Te₃₉S₁₈", "family": "selector and phase-change alloys", "design": {"base": "Te", "second": "Ge", "second_percent": 25, "third": "Si", "third_percent": 18, "fourth": "S", "fourth_percent": 18}, "nominal_atomic_percent": {"Ge": 25.0, "S": 18.0, "Si": 18.0, "Te": 39.0}, "method": "A learned potential (a NEP) cooled 6 melts of about 100 atoms (starting temperature 1200 K) at 0.7 K/ps, under 0.3 GPa, and another, PET-MAD, annealed them. r²SCAN+rVV10 then relaxed each glass's atoms and volume at 0 K. The melts were cooled under a load, which was chosen to bring six trial glasses near their measured densities. So fast a quench leaves more disorder than a real glass has, and the composition may really crystallise or unmix. VASP then calculated the cells in r²SCAN+rVV10 at one k-point, without spin. A cell counts as relaxed if no force is over 0.15 eV/Å. A learned potential proposes how the ions follow a strain or a field, and directions in which it slides are pinned. That can leave one cell's modulus a fifth too high. The moduli are Voigt's averages, an upper bound. Neighbours are counted within 0.4 Å of the sum of their covalent radii but not across four-membered rings, and their means are over the atoms. The mean bond length averages each kind of bond's median. The formation energy is from the elements' crystals and molecules, whose runs had their own cutoff and k-meshes, with no correction. The electrons' responses are plain r²SCAN's. The spectrum is of independent electrons on a finer mesh, with the empty bands raised by HSE06's shift. Tauc's line is fitted where α is 100,000 to 400,000 per cm. The index is at 1550 nm, from that spectrum alone. The index leaves out the defects' absorption, below the Tauc gap or under 0.25 eV in r²SCAN. A nearly gapless cell's index can be a fifth from the others'.", "check_against_measurements": {"summary": "Against measurements on chalcogenide films and glasses, this method's mean error, and its root-mean-square error in a change, were: density 3% low and 4% (32 cases, and 1 with no value); Young's modulus 14% low and 20% (32 cases); index 7% high and 11% (18 cases); dielectric constant κ 4% high and 24% (8 cases, and 2 with no value); Tauc gap 22% low and 29% (27 cases). Over amorphous materials of all sorts, they were 1% high and 2% for 50 bond lengths, and 1% high and 13% for 53 coordination numbers. Between like materials the Tauc gap did no better than predicting no change. There were too few cases to judge dielectric constant κ. No formation energy or thermal conductivity was compared.", "properties": {"density": {"bar": "met", "least_change_taken_as_resolved": "10%"}, "Young's modulus": {"bar": "missed, with an error in a change of 20%, against a bar of 13% and 44% for predicting no change", "least_change_taken_as_resolved": "22%"}, "refractive index": {"bar": "missed, with an error in a change of 11%, against a bar of 3.5% and 22% for predicting no change", "least_change_taken_as_resolved": "13%"}, "mean bond length": {"bar": "missed, with an error in a change of 2.7% among films, against a bar of 2% and 22% for predicting no change", "least_change_taken_as_resolved": "4%"}, "mean coordination number": {"bar": "missed, with an error in a change of 13% (15% among films), against a bar of 10% and 69% for predicting no change", "least_change_taken_as_resolved": "17%"}}, "failed": {"Tauc gap, between like materials": "an error in a change of 29%, against a bar of 9% and 24% for predicting no change"}}, "remarks": ["Tauc's line is fitted to the cells' mean r²SCAN spectrum of independent electrons, raised by that much, where α is 100,000 to 400,000 cm⁻¹."], "density_g_per_cm3": {"mean": 4.198, "standard_error": 0.022, "cells": 6}, "youngs_modulus_gpa": {"mean": 20.457, "standard_error": 0.692, "cells": 6}, "refractive_index": {"mean": 3.215, "standard_error": 0.064, "cells": 4}, "static_dielectric_constant": {"mean": 14.071, "standard_error": 0.684, "cells": 4}, "tauc_gap_ev": {"mean": 0.921, "standard_error": 0.126, "cells": 4}, "mean_coordination": {"mean": 2.853, "standard_error": 0.013, "cells": 6}, "mean_bond_length_angstrom": {"mean": 2.511, "standard_error": 0.003, "cells": 6}, "formation_energy_ev_per_atom": {"mean": -0.117, "standard_error": 0.002, "cells": 6}, "reuss_lower_bound_on_youngs_modulus_gpa": 18.365, "neighbours": {"Ge": {"Ge": {"number": 0.787, "median_distance_angstrom": 2.536}, "S": {"number": 0.193, "median_distance_angstrom": 2.36}, "Si": {"number": 0.16, "median_distance_angstrom": 2.42}, "Te": {"number": 2.32, "median_distance_angstrom": 2.717}}, "S": {"Ge": {"number": 0.269, "median_distance_angstrom": 2.36}, "Si": {"number": 1.75, "median_distance_angstrom": 2.144}}, "Si": {"Ge": {"number": 0.222, "median_distance_angstrom": 2.42}, "S": {"number": 1.75, "median_distance_angstrom": 2.144}, "Si": {"number": 0.37, "median_distance_angstrom": 2.347}, "Te": {"number": 1.657, "median_distance_angstrom": 2.526}}, "Te": {"Ge": {"number": 1.487, "median_distance_angstrom": 2.717}, "Si": {"number": 0.765, "median_distance_angstrom": 2.526}, "Te": {"number": 0.068, "median_distance_angstrom": 2.854}}}, "spectrum": {"note": "Near and below the gap it includes the defect states that so fast a quench leaves.", "photon_energy_ev": [0.4, 0.9, 1.4, 1.9, 2.4, 2.9, 3.4, 3.9], "epsilon_2": [0.0, 0.293, 2.912, 4.586, 6.262, 7.781, 9.203, 10.155]}, "notes_on_the_results": {"remarks": ["HSE06's highest filled and lowest empty levels at Γ, which may be a defect's, lie 1.06, 0.99, 1.23, 0.92 eV apart in the cells. It puts the six levels on each side of the gap 0.37 eV further apart, on average, than r²SCAN does.", "The cells' own indices are 3.372, 3.191, 3.059, 3.229, and those cells' mean density is 4.209 g/cm³."]}, "run_times": ["melt and quench on a learned NEP in LAMMPS, and an anneal on PET-MAD-S 1.6, 6 runs (100 atoms): 792 to 859 s each on 4 vCPUs (Intel Xeon).", "r²SCAN+rVV10 relaxation in VASP, 6 runs (100 atoms): 641 to 2,572 s each on 16 vCPUs (AMD EPYC).", "r²SCAN response to a field in VASP, 4 runs (100 atoms): 2,059 to 3,587 s each on 16 vCPUs (AMD EPYC).", "r²SCAN+rVV10 force constants in VASP, 4 runs (100 atoms): 599 to 896 s each on 16 vCPUs (AMD EPYC, Intel Xeon).", "r²SCAN+rVV10 elastic constants in VASP, 6 runs (100 atoms): 1,021 to 1,768 s each on 16 vCPUs (AMD EPYC).", "HSE06 levels in VASP, 4 runs (100 atoms): 138 to 273 s each on 16 vCPUs (AMD EPYC).", "r²SCAN optical spectrum in VASP, 4 runs (100 atoms): 660 to 1,052 s each on 16 vCPUs (AMD EPYC)."]}